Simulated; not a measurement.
{"formula": "Sr2PbCdCl8", "space_group": "P2/m", "property": "spin–orbit splittings at the band edges", "method": {"name": "r²SCAN with spin–orbit coupling", "program": "dft", "known_error": "In our tests on 11 semiconductors with no atom heavier than tellurium, r²SCAN's split-off energies were typically 5% under the measured ones (in Carrier and Wei, arXiv:cond-mat/0403409), while its gaps are usually too narrow, and its spin splittings have had only one test against measurement (Sakano et al., arXiv:1205.3005)."}, "notes": ["The bands, and so the gap, were made self-consistent with spin–orbit coupling, with no atom moved.", "The crystal has an inversion, which with time reversal keeps every level twofold, so no band's spins are split.", "The ground state's gap with the coupling is from another run, whose band edges were sought in another way.", "Coordinates of k are in the reciprocal axes of the conventional cell.", "The remaining notes are on the crystal's structure and ground state.", "Without spin–orbit coupling, the gap in r²SCAN+rVV10 of a halide of Tl or Pb is typically about 10% too narrow.", "With spin–orbit coupling a gap in r²SCAN+rVV10 is usually too narrow, so it needn't be nearer the real one than the gap without."], "structure": {"cell": {"a": 6.376, "b": 8.621, "c": 6.487, "beta": 90.48}, "sites": [["Sr", "2i", 0, 0.258, 0], ["Pb", "1g", 0.5, 0, 0.5], ["Cd", "1h", 0.5, 0.5, 0.5], ["Cl", "2m", 0.2478, 0, 0.136], ["Cl", "2n", 0.2619, 0.5, 0.1647], ["Cl", "4o", 0.2656, 0.2698, 0.6409]], "relaxed_in": "r²SCAN+rVV10", "starting_structure": "a calculated one from the Alexandria database"}, "values": {"r²SCAN_gap_without_the_coupling_eV": 4.3, "r²SCAN_gap_with_the_coupling_eV": 3.73, "valence_top_at": "zone-boundary point k = (0.5, 0.5, 0)", "conduction_bottom_at": "zone-boundary point k = (0.5, 0, 0)", "valence_spin_splitting_meV": 0, "valence_spin_splitting_coefficient_α_eV_Å": 0, "conduction_spin_splitting_meV": 0, "conduction_spin_splitting_coefficient_α_eV_Å": 0}, "ground_state": {"method": "r²SCAN+rVV10", "program": "dft", "energy_above_hull_meV_per_atom": 72, "magnetic_order": "none"}, "notes_on_the_results": {"notes": ["Without the coupling, neither edge is a threefold level that lies clear of the other bands, so no split-off energy is given."]}, "run_times": {"this_property": ["r²SCAN single point, 2 runs (12 atoms): 7 s (36 k-points) and 15 s (96 k-points) on 4 vCPUs (Intel Xeon).", "r²SCAN single point with band energies (12 atoms, 36 k-points, bands at 89 k-points): 17 s on 16 vCPUs (Intel Xeon).", "r²SCAN single point with band energies, 2 runs (12 atoms, 36 k-points): 14 s (bands at 10 k-points) and 20 s (bands at 31 k-points) on 4 vCPUs (Intel Xeon).", "r²SCAN+SOC single point with band energies (12 atoms, 36 k-points, with a search for the band edges over many further k-points): 19 s on 16 vCPUs (Intel Xeon).", "Together these used 13 vCPU-minutes."]}}